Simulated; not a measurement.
{"formula": "Mo2N", "space_group": "I4_1/amd", "property": "dilute substitutional solute", "of": {"solute": "Se"}, "method": {"name": "r²SCAN supercell, relaxed in a fixed cell and corrected for its strain", "program": "dft", "known_error": "In pure non-magnetic metals, plain r²SCAN missed 22 measured heats of solution by 0.13 eV on average and up to 0.5, 32 changes of volume by 0.6 Å³ and up to 3.8, with transition metals' the worst, and 18 bindings with a vacancy by 0.07 eV and up to 0.2, and all three heats at saturation were 0.3 to 0.7 eV too high; no compound was checked."}, "notes": ["One atom of Se took the place of one of Mo or N in a supercell of 72 atoms that repeats every 9.9 Å, and the atoms were relaxed in the fixed cell. Each of two unlike sites was calculated.", "No site between the atoms was calculated. Each relaxation kept its starting symmetry, so a lower form with less would have been missed. Zero-point motion and the entropy of vibrations are left out.", "The remaining notes are on the crystal's structure and ground state.", "A real form can lie above another if it is made at high pressure or temperature. DFT can also misrank two forms, as r²SCAN puts rutile above anatase, and hcp Co above bcc."], "caution": "The crystal's structure or ground state is in some doubt; see the notes after the results.", "values": {"replaces": "Mo", "heat_of_solution_from_its_element_eV": 1.47, "chemical_potential_of_the_replaced_atom_for_that_heat_from_its_element_eV": 0.0, "heat_of_solution_at_saturation_eV": 2.59, "change_of_volume_Å3_per_solute_atom": 8.1}, "structure": {"origin_choice": 2, "cell": {"a": 4.256, "c": 7.922}, "sites": [["Mo", "8e", 0, 0.25, 0.1386], ["N", "4a", 0, 0.75, 0.125]], "relaxed_in": "r²SCAN", "starting_structure": "a measured one from the Crystallography Open Database"}, "ground_state": {"method": "r²SCAN", "program": "dft", "energy_above_hull_meV_per_atom": 44, "magnetic_order": "none"}, "notes_on_the_results": {"notes": ["Its heat of solution on Mo is 1.47 eV, counted from trigonal Se (space group P3_121). That is for the growth of the host that favours the solute most, with a chemical potential, counted from the element at 0 K, of 0.00 eV for Mo, in equilibrium with solid Mo₅N₆ (structure by analogy). It would be 3.55 eV on N, in the growth that favours each. At saturation the heat on Mo is 2.59 eV, with chemical potentials, counted from the elements at 0 K, of −1.12 eV for Se and 0.00 eV for Mo, in equilibrium with solid Mo₅N₆ (structure by analogy) and solid MoSe₂ from the Materials Project. The higher that is, the less dissolves. The host lies 44 meV per atom above its competing phases, which set the chemical potentials. Its own atoms' are on average that much higher, and one element's may be several times that, which would shift the heats.", "Relaxing moves the nearest atoms: 3 N by between 0.16 Å inwards and 0.18 Å outwards. By the cell's stress and the host's bulk modulus, each atom of Se would swell the crystal by 8.1 Å³, or 68% of a mean atom's volume. For the fixed cell's strain, 0.05 eV has been taken off its energy there. For so large a misfit, larger cells changed the heats by up to 0.2 eV in our tests. No moment was put on the solute.", "The remaining notes are on the crystal's structure and ground state.", "Another structure of this formula, one built by analogy with a form of Tc₂N, in space group P6_3/mmc, lies 25 meV per atom below the crystal."]}, "run_times": {"this_property": ["Choice of a supercell: 2 s on 16 vCPUs (Intel Xeon).", "r²SCAN single point, 9 runs: from 18 s (6 atoms, 2,160 k-points) to 7.0 min (72 atoms, 180 k-points) on 16 vCPUs (AMD EPYC), summing to 27 min.", "r²SCAN relaxation in a fixed cell, 4 runs (72 atoms, 3×3×3 k-mesh): from 2.5 min (7 steps) to 4.3 min (12 steps) on 16 vCPUs (AMD EPYC), summing to 13 min.", "Together these used 11 vCPU-hours.", "Its runs, timed or not, include those on the perfect crystal, but not any shared ones behind its elements' energies and its competing phases."]}}